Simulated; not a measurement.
{"formula": "SrFeRuAs2", "space_group": "I-4m2", "property": "plasma frequency and Fermi velocity", "method": {"name": "r²SCAN", "program": "The DFT code and BoltzTraP2 26.3.1", "known_error": "In our tests on 28 metals, its plasma frequencies missed the measured ones by 13% in the median and were mostly too high, most of all in the magnets Fe and FeSn, at 1.7 and 2.6 times the measured."}, "notes": ["BoltzTraP2 interpolated the bands from 1269 irreducible k-points. The sums over the Fermi surface are at 300 K, without spin–orbit coupling, averaged over magnetic domains. The plasma frequency is Drude's, unscreened. All electrons are taken to have one mean free path λ, which isn't calculated. Correlations that make electrons heavier are left out.", "These are the figures of the magnetic order that is given, and can change much with that order.", "The remaining notes are on the crystal's structure and ground state.", "r²SCAN puts the magnetic metals Cr, Fe and Co too low in energy beside many of their compounds, so one that has been made can seem unstable, most of all where that element is among its competing phases.", "r²SCAN can give a metal moments that are too large, or that the real one lacks, and can choose the wrong order."], "values": {"plasma_frequency_eV": 1.74, "rms_fermi_velocity_1e5_m_per_s": 3.51, "resistivity_times_mean_free_path_1e-16_ohm_m2": 59.9, "lowest_plasma_frequency_eV": 1.61, "highest_plasma_frequency_eV": 1.81, "resistivity_times_mean_free_path_along_best_axis_1e-16_ohm_m2": 52.1, "resistivity_times_mean_free_path_along_worst_axis_1e-16_ohm_m2": 85.7}, "structure": {"cell": {"a": 3.999, "c": 12.346}, "sites": [["Sr", "2a", 0, 0, 0], ["Fe", "2c", 0, 0.5, 0.25], ["Ru", "2d", 0, 0.5, 0.75], ["As", "4e", 0, 0, 0.3612]], "relaxed_in": "r²SCAN", "starting_structure": "a calculated one from the Open Quantum Materials Database"}, "ground_state": {"method": "r²SCAN", "program": "dft", "energy_above_hull_meV_per_atom": 59, "magnetic_order": "antiferromagnetic"}, "notes_on_the_results": {"notes": ["The plasma frequency is 1.81 eV in the ab plane and 1.61 along c, with a root mean square of 1.74. On their own k-mesh, these sums have 0.19 states per eV and atom at the Fermi level.", "The resistivity times λ is 52.1 × 10⁻¹⁶ Ω m² in the ab plane and 85.7 along c, with a harmonic mean of 59.9."]}, "run_times": {"this_property": ["r²SCAN single point with band energies, 8 runs (10 atoms, 504 k-points, spin-polarised): from 24 s (bands at 80 k-points) to 78 s (bands at 320 k-points) on 16 vCPUs (AMD EPYC), summing to 7.9 min.", "BoltzTraP2, band interpolation and Boltzmann transport, 4 runs (10 atoms, 10 bands): from 3 s (80 irreducible k-points) to 10 s (1,269 irreducible k-points) on 4 vCPUs (AMD EPYC), summing to 20 s.", "Together these used 2.1 vCPU-hours."]}}